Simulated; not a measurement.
{"formula": "Ag2PdCr2O6", "space_group": "C2/m", "property": "magnetocrystalline anisotropy and orbital moments", "method": {"name": "r²SCAN with spin–orbit coupling, in the projected form, by second variation", "program": "dft", "known_error": "On insulators with first-row d³ or high-spin d⁵ ions in our tests, it missed the measured anisotropy by up to 0.35 meV per magnetic atom. On eight of those in the DFT code, second variation missed by up to 0.13 meV, which was half of that crystal's measured value, and gave the wrong sign for one with a tiny anisotropy. r²SCAN has no unique form for spins that can tilt. On 60 random magnets with small cells, in the DFT code but with older PAW data and coarser k-meshes, the spin–orbit part in its multicollinear form, which we trust less, differed from the projected form's by a median of 21%, and had the other sign for 6. In the projected form, second variation came within 10% of self-consistent runs for 56 of the 58 of those that had both."}, "notes": ["These values belong to the calculated collinear order, which may well not be the real one, and another order would have others.", "Spin–orbit coupling is added to the collinear state by second variation. In r²SCAN the spin moments within atomic spheres are Cr ±2.34 μB. This calculation leaves out the U, so its moments and gap differ from the ground state's. Without spin–orbit coupling, and on a rough k-mesh, the gap is about 1.1 eV.", "The anisotropy is for 0 K, and includes the dipolar energy. We haven't tested the orbital moments against measurements.", "The remaining notes are on the crystal's structure and ground state.", "In our tests on oxides, the gap in r²SCAN with a U missed measured ones by 0.5 eV on average, and was about as often too wide as too narrow.", "r²SCAN+U can choose the wrong magnetic order, or give one to a crystal that really has none."], "values": {"anisotropy_constant_MJ_per_m3": 0.25, "anisotropy_energy_meV_per_magnetic_atom": 0.11, "easy_axis": "[103]", "hard_axis": "b", "direction_is_clear_of_the_known_error": false, "orbital_moments_μB": {"spins along [103]": {"Cr": -0.024}, "spins along [1 0 −0.02]": {"Cr": -0.022}}}, "structure": {"cell": {"a": 5.185, "b": 8.944, "c": 6.387, "beta": 104.16}, "sites": [["Ag", "4g", 0, 0.1656, 0], ["Pd", "2c", 0, 0, 0.5], ["Cr", "4h", 0, 0.3384, 0.5], ["O", "4i", 0.3851, 0, 0.6625], ["O", "8j", 0.1191, 0.1685, 0.3366]], "relaxed_in": "r²SCAN+U (U = 1 eV on Cr)", "starting_structure": "a calculated one from the Alexandria database"}, "ground_state": {"method": "r²SCAN+U", "program": "dft", "energy_above_hull_meV_per_atom": 43, "magnetic_order": "antiferromagnetic"}, "notes_on_the_results": {"notes": ["In the calculated order, spins are opposed in all of the Cr–Cr pairs at 2.89 Å and in all at 3.04 Å. The real crystal's pattern can be another.", "The easiest direction comes out as [103]. Spins along [1 0 −0.02] cost 0.110 meV per magnetic atom more, and along b, the hardest, 0.138. The barrier between the first two is K = 0.246 MJ/m³, to within about 0.010 from the k-points and their smearing. In our tests on insulators semilocal functionals have missed by as much as this K, so which direction is easiest is in some doubt.", "In meV per magnetic atom, the energy along [1 0 −0.02] less that along [103] is made of +0.087 from spin–orbit coupling in second variation and +0.023 from the dipolar fields between the atoms (without a sample's shape). Half the change in each element's spin–orbit energy is Ag −0.008, Pd +0.025, Cr +0.067, O +0.002. That splits what two elements cause together equally between them, and would add up to the first part if second order were exact.", "Orbital moments are means over a site's atoms, projected on orthogonalised (Löwdin) atomic orbitals, in second variation, and positive where parallel to the atom's spin.", "The dipolar part is summed over the spin density of the run without spin–orbit coupling. It leaves out each atom's field on itself, taking an atom to be all the points that lie nearest to it. With touching spheres as the atoms, it would be +0.030 meV per magnetic atom, in place of +0.023.", "In its projected form, r²SCAN sees the spin density only along the direction that is being tested, so a tilt of the spins away from that direction has no exchange field.", "The finest k-mesh has 504 points, with a smearing of 0.05 eV. The directions are compared by their free energies at that smearing. The PAW data and the cutoff, of 594 eV, are the defaults of the DFT code."]}, "run_times": {"this_property": ["r²SCAN single point (11 atoms, 63 k-points, spin-polarised): 19 s on 4 vCPUs (Intel Xeon).", "NumPy and SciPy, dipolar sum over the spin density: 6 s on 4 vCPUs (Intel Xeon).", "r²SCAN single point with force-theorem magnetic anisotropy, continued from the converged state (11 atoms, 63 k-points, 504-point k-mesh for the non-self-consistent bands, spin-polarised): 2.8 min on 4 vCPUs (Intel Xeon).", "Together these used 13 vCPU-minutes."]}}